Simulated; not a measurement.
{"formula": "Ta2NbFe9", "space_group": "R-3m", "property": "plasma frequency and Fermi velocity", "method": {"name": "r²SCAN", "program": "The DFT code and BoltzTraP2 26.3.1", "known_error": "In our tests on 28 metals, its plasma frequencies missed the measured ones by 13% in the median and were mostly too high, most of all in the magnets Fe and FeSn, at 1.7 and 2.6 times the measured."}, "notes": ["BoltzTraP2 interpolated the bands from 2480 irreducible k-points. The sums over the Fermi surface are at 300 K, without spin–orbit coupling. The plasma frequency is Drude's, unscreened. All electrons are taken to have one mean free path λ, which isn't calculated. Correlations that make electrons heavier are left out.", "These are the figures of the magnetic order that is given, and can change much with that order.", "The remaining notes are on the crystal's structure and ground state.", "r²SCAN puts the magnetic metals Cr, Fe and Co too low in energy beside many of their compounds, so one that has been made can seem unstable, most of all where that element is among its competing phases.", "r²SCAN can give a metal moments that are too large, or that the real one lacks, and can choose the wrong order."], "values": {"plasma_frequency_eV": 2.65, "rms_fermi_velocity_1e5_m_per_s": 2.3, "resistivity_times_mean_free_path_1e-16_ohm_m2": 18.5, "lowest_plasma_frequency_eV": 2.11, "highest_plasma_frequency_eV": 2.88, "resistivity_times_mean_free_path_along_best_axis_1e-16_ohm_m2": 16.3, "resistivity_times_mean_free_path_along_worst_axis_1e-16_ohm_m2": 25.5, "spin_polarisation_of_current_percent": 3}, "structure": {"cell": {"a": 4.806, "c": 23.65}, "sites": [["Ta", "6c", 0, 0, 0.142], ["Nb", "3a", 0, 0, 0], ["Fe", "3b", 0, 0, 0.5], ["Fe", "6c", 0, 0, 0.3329], ["Fe", "18h", 0.1649, 0.8351, 0.248]], "relaxed_in": "r²SCAN", "starting_structure": "a calculated one from the Alexandria database"}, "ground_state": {"method": "r²SCAN", "program": "dft", "energy_above_hull_meV_per_atom": 85, "magnetic_order": "ferrimagnetic"}, "notes_on_the_results": {"notes": ["The plasma frequency is 2.88 eV in the ab plane and 2.11 along c, with a root mean square of 2.65.", "The resistivity times λ is 16.3 × 10⁻¹⁶ Ω m² in the ab plane and 25.5 along c, with a harmonic mean of 18.5.", "The mean plasma frequency is 1.90 eV for the majority spin and 1.84 eV for the minority spin, which add in squares. In these sums the two spins have 0.25 and 0.42 states per eV and atom, with root-mean-square velocities of 2.71 and 2.01 × 10⁵ m/s. With one relaxation time, the current's spin polarisation is 3%, in favour of the majority spin."]}, "run_times": {"this_property": ["r²SCAN single point with band energies, 18 runs (12 atoms, 784 k-points, spin-polarised): from 19 s (bands at 58 k-points) to 66 s (bands at 320 k-points) on 16 vCPUs, summing to 11 min.", "BoltzTraP2, band interpolation and Boltzmann transport, 5 runs (12 atoms): from 6 s (19 bands, 58 irreducible k-points) to 44 s (20 bands, 2,480 irreducible k-points) on 4 vCPUs (Intel Xeon), summing to 76 s.", "Together these used 3.0 vCPU-hours."]}}